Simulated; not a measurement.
{"series": "Core levels after a step on several surfaces: Hf(OiPr)₄ monomer binds at X–H and loses OiPr as iPrOH", "what_changes": "the surface", "about": "These values are gathered from the members' own records, and the series may have further members that aren't given here. A pair of members is compared in the methods that have both. The methods disagree on it if two put it in opposite orders, each by more than any stated margin, and it's otherwise too close to tell if one is within that margin. Signs are counted likewise. A percentage is null where the mean size is within the margin. Agreement between methods doesn't show that they're right.", "quantities": [{"quantity": "Hf 4f7/2 binding energy from the clean face's vacuum level, in eV", "methods_and_checks": ["Plane-wave PAW DFT in VASP 6.6.1, as the difference of total energies with and without a core hole, corrected on a surface for the hole's periodic images. Each functional takes the same structure, which r²SCAN+rVV10 in our DFT code relaxed, mostly from a learned potential's proposal. Each element's binding energies are tied to one measured line, so the functionals' agreement on their size shows little, and it's their changes between members that test them. The runs have a frozen core, and on our test molecules r²SCAN's 2p shifts of Al, Si, P and S were on average 6 to 7% larger than all-electron PySCF's, by up to 0.6 eV, and some metals' were off by as large a share or more. A small shift whose initial- and final-state parts nearly cancel can be off by a larger one. A member with unlike atoms of an element gives the sort that its note names. Unless the quantity names an element, that atom can be of another element from one member to the next, as the one that binds comes first. Outside metals each face has its own zero, its vacuum level, so a change of binding energy between faces includes that of their potentials, and spectra wouldn't show it as it stands. Members can differ in their site and coverage, and their own records have the known errors."], "members": [{"member": "hydroxylated monoclinic HfO₂(-111), with 2.3 terminal OH and 2.3 bridging OH per nm²", "note": "4f7/2 of Hf in C9H21HfO3, bonded to 3 O, and to 2 O of the surface; its sort is unchecked against measurements", "r²SCAN": 21.25, "HSE06": 21.26, "PBEsol": 20.91}, {"member": "α-cristobalite SiO₂(101) with 4.9 single silanols per nm²", "note": "4f7/2 of Hf in C9H21HfO3, bonded to 3 O, and to 2 O of the surface; its sort is unchecked against measurements", "r²SCAN": 21.93, "HSE06": 21.96, "PBEsol": 21.59}], "agreement": {"margin": 0.1, "all methods": {"on_each_member's_sign": {"agree": 2, "disagree": 0}, "on_each_pair's_order": {"agree": 1, "disagree": 0}}, "HSE06 against r²SCAN": {"on_each_member's_sign": {"agree": 2, "disagree": 0}, "on_each_pair's_order": {"agree": 1, "disagree": 0}, "mean_difference": 0.02, "mean_absolute_difference_as_percent_of_the_mean_size": 0.1, "mean_absolute_difference_in_changes_between_members_as_percent_of_their_mean_size": 2.9}, "PBEsol against r²SCAN": {"on_each_member's_sign": {"agree": 2, "disagree": 0}, "on_each_pair's_order": {"agree": 1, "disagree": 0}, "mean_difference": -0.34, "mean_absolute_difference_as_percent_of_the_mean_size": 1.6, "mean_absolute_difference_in_changes_between_members_as_percent_of_their_mean_size": 0.0}}}, {"quantity": "O 1s binding energy from the clean face's vacuum level, in eV", "methods_and_checks": ["Plane-wave PAW DFT in VASP 6.6.1, as the difference of total energies with and without a core hole, corrected on a surface for the hole's periodic images. Each functional takes the same structure, which r²SCAN+rVV10 in our DFT code relaxed, mostly from a learned potential's proposal. Each element's binding energies are tied to one measured line, so the functionals' agreement on their size shows little, and it's their changes between members that test them. The runs have a frozen core, and on our test molecules r²SCAN's 2p shifts of Al, Si, P and S were on average 6 to 7% larger than all-electron PySCF's, by up to 0.6 eV, and some metals' were off by as large a share or more. A small shift whose initial- and final-state parts nearly cancel can be off by a larger one. A member with unlike atoms of an element gives the sort that its note names. Unless the quantity names an element, that atom can be of another element from one member to the next, as the one that binds comes first. Outside metals each face has its own zero, its vacuum level, so a change of binding energy between faces includes that of their potentials, and spectra wouldn't show it as it stands. Members can differ in their site and coverage, and their own records have the known errors."], "members": [{"member": "hydroxylated monoclinic HfO₂(-111), with 2.3 terminal OH and 2.3 bridging OH per nm²", "note": "1s of O in C9H21HfO3, bonded to C and Hf, and to Hf of the surface; its sort is unchecked against measurements", "r²SCAN": 536.61, "HSE06": 536.62, "PBEsol": 536.69}, {"member": "α-cristobalite SiO₂(101) with 4.9 single silanols per nm²", "note": "1s of O in C9H21HfO3, bonded to C and Hf; its sort is unchecked against measurements", "r²SCAN": 536.65, "HSE06": 536.64, "PBEsol": 536.77}], "agreement": {"margin": 0.1, "all methods": {"on_each_member's_sign": {"agree": 2, "disagree": 0}, "on_each_pair's_order": {"agree": 0, "disagree": 0, "too_close_to_tell": 1}}, "HSE06 against r²SCAN": {"on_each_member's_sign": {"agree": 2, "disagree": 0}, "on_each_pair's_order": {"agree": 0, "disagree": 0, "too_close_to_tell": 1}, "mean_difference": 0.0, "mean_absolute_difference_as_percent_of_the_mean_size": 0.0, "mean_absolute_difference_in_changes_between_members_as_percent_of_their_mean_size": null}, "PBEsol against r²SCAN": {"on_each_member's_sign": {"agree": 2, "disagree": 0}, "on_each_pair's_order": {"agree": 0, "disagree": 0, "too_close_to_tell": 1}, "mean_difference": 0.1, "mean_absolute_difference_as_percent_of_the_mean_size": 0.0, "mean_absolute_difference_in_changes_between_members_as_percent_of_their_mean_size": null}}}, {"quantity": "C 1s binding energy from the clean face's vacuum level, in eV", "methods_and_checks": ["Plane-wave PAW DFT in VASP 6.6.1, as the difference of total energies with and without a core hole, corrected on a surface for the hole's periodic images. Each functional takes the same structure, which r²SCAN+rVV10 in our DFT code relaxed, mostly from a learned potential's proposal. Each element's binding energies are tied to one measured line, so the functionals' agreement on their size shows little, and it's their changes between members that test them. The runs have a frozen core, and on our test molecules r²SCAN's 2p shifts of Al, Si, P and S were on average 6 to 7% larger than all-electron PySCF's, by up to 0.6 eV, and some metals' were off by as large a share or more. A small shift whose initial- and final-state parts nearly cancel can be off by a larger one. A member with unlike atoms of an element gives the sort that its note names. Unless the quantity names an element, that atom can be of another element from one member to the next, as the one that binds comes first. Outside metals each face has its own zero, its vacuum level, so a change of binding energy between faces includes that of their potentials, and spectra wouldn't show it as it stands. Members can differ in their site and coverage, and their own records have the known errors."], "members": [{"member": "hydroxylated monoclinic HfO₂(-111), with 2.3 terminal OH and 2.3 bridging OH per nm²", "note": "1s of C in C9H21HfO3, bonded to H, O and 2 C; its sort is unchecked against measurements", "r²SCAN": 291.83, "HSE06": 291.89, "PBEsol": 291.84}, {"member": "α-cristobalite SiO₂(101) with 4.9 single silanols per nm²", "note": "1s of C in C9H21HfO3, bonded to H, O and 2 C; its sort is unchecked against measurements", "r²SCAN": 291.87, "HSE06": 291.92, "PBEsol": 291.9}], "agreement": {"margin": 0.1, "all methods": {"on_each_member's_sign": {"agree": 2, "disagree": 0}, "on_each_pair's_order": {"agree": 0, "disagree": 0, "too_close_to_tell": 1}}, "HSE06 against r²SCAN": {"on_each_member's_sign": {"agree": 2, "disagree": 0}, "on_each_pair's_order": {"agree": 0, "disagree": 0, "too_close_to_tell": 1}, "mean_difference": 0.055, "mean_absolute_difference_as_percent_of_the_mean_size": 0.0, "mean_absolute_difference_in_changes_between_members_as_percent_of_their_mean_size": null}, "PBEsol against r²SCAN": {"on_each_member's_sign": {"agree": 2, "disagree": 0}, "on_each_pair's_order": {"agree": 0, "disagree": 0, "too_close_to_tell": 1}, "mean_difference": 0.02, "mean_absolute_difference_as_percent_of_the_mean_size": 0.0, "mean_absolute_difference_in_changes_between_members_as_percent_of_their_mean_size": null}}}, {"quantity": "shift from the substrate's own line, of a surface atom that the species has changed, in eV", "methods_and_checks": ["Plane-wave PAW DFT in VASP 6.6.1, as the difference of total energies with and without a core hole, corrected on a surface for the hole's periodic images. Each functional takes the same structure, which r²SCAN+rVV10 in our DFT code relaxed, mostly from a learned potential's proposal. Each element's binding energies are tied to one measured line, so the functionals' agreement on their size shows little, and it's their changes between members that test them. The runs have a frozen core, and on our test molecules r²SCAN's 2p shifts of Al, Si, P and S were on average 6 to 7% larger than all-electron PySCF's, by up to 0.6 eV, and some metals' were off by as large a share or more. A small shift whose initial- and final-state parts nearly cancel can be off by a larger one. A member with unlike atoms of an element gives the sort that its note names. Unless the quantity names an element, that atom can be of another element from one member to the next, as the one that binds comes first. Outside metals each face has its own zero, its vacuum level, so a change of binding energy between faces includes that of their potentials, and spectra wouldn't show it as it stands. Members can differ in their site and coverage, and their own records have the known errors."], "members": [{"member": "hydroxylated monoclinic HfO₂(-111), with 2.3 terminal OH and 2.3 bridging OH per nm²", "note": "4f7/2 of surface Hf bonded to 6 O, and to O of the species; its sort is unchecked against measurements", "r²SCAN": 0.15, "HSE06": 0.17, "PBEsol": 0.14}, {"member": "α-cristobalite SiO₂(101) with 4.9 single silanols per nm²", "note": "1s of surface O bonded to Si, and to Hf of the species; its sort is unchecked against measurements", "r²SCAN": -1.18, "HSE06": -1.17, "PBEsol": -1.12}], "agreement": {"margin": 0.1, "all methods": {"on_each_member's_sign": {"agree": 2, "disagree": 0}, "on_each_pair's_order": {"agree": 1, "disagree": 0}}, "HSE06 against r²SCAN": {"on_each_member's_sign": {"agree": 2, "disagree": 0}, "on_each_pair's_order": {"agree": 1, "disagree": 0}, "mean_difference": 0.015, "mean_absolute_difference_as_percent_of_the_mean_size": 2.3, "mean_absolute_difference_in_changes_between_members_as_percent_of_their_mean_size": 0.8}, "PBEsol against r²SCAN": {"on_each_member's_sign": {"agree": 2, "disagree": 0}, "on_each_pair's_order": {"agree": 1, "disagree": 0}, "mean_difference": 0.025, "mean_absolute_difference_as_percent_of_the_mean_size": 5.3, "mean_absolute_difference_in_changes_between_members_as_percent_of_their_mean_size": 5.3}}}]}